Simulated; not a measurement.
{"formula": "CrRh2Pt3", "space_group": "Fddd", "property": "orbital make-up of the electronic states", "method": {"name": "r²SCAN, with Löwdin's projections of the states", "program": "our DFT code", "known_error": "In our tests on 61 crystals, our DFT code and VASP agreed within 0.05 eV on a centre and 1 point on a share nine times in ten, but another choice of orbitals often changes a share by 10 to 60% of itself, and typically moves a centre by 0.1 eV, or by 0.3 for an early metal's d and 0.7 for a metal's p."}, "notes": ["Our DFT code projects the states on free atoms' orbitals, made orthogonal by Löwdin's method, and our own script averages over energy, so counts and shares are approximate.", "A shell's centre is the mean energy of the middle 80% of its filled states, over all its element's atoms, and its marks are the means around their 10% and 90% points. Its count includes its share of the bonds, so a formally empty shell has one too.", "Energies are from the Fermi level, and states are counted down to −12 eV, or −17 for Cr 3d. A shell may have gaps between its marks, so its centre is a mean and needn't be a level. Weight in a distant band can pull a mark far out, and the centre too.", "Densities of states are of both spins, and are converged to about 5%, except beside narrow peaks and in dips. Those at the Fermi level are averaged over about 0.1 eV, so beside a steep edge they take in its tail.", "The rest of the states lies in shells that aren't named, such as most elements' outer s, or in no orbital, as between the atoms. Most metals' empty p shells aren't projected on, so their neighbours' counts and shares take in part of that weight.", "These states are calculated without spin–orbit coupling, which would split Pt 5d.", "The remaining notes are on the crystal's structure and ground state.", "r²SCAN puts the magnetic metals Cr, Fe and Co too low in energy beside many of their compounds, so one that has been made can seem unstable, most of all where that element is among its competing phases.", "r²SCAN can give a metal moments that are too large, or that the real one lacks, and can choose the wrong order."], "caution": "The crystal's structure or ground state is in some doubt; see the notes after the results.", "values": {"filled_shells": {"Cr 3d": {"electrons_per_atom": 4.9, "centre_eV": -2.18, "lower_mark_eV": -5.2, "upper_mark_eV": -0.5}, "Rh 4d": {"electrons_per_atom": 8.2, "centre_eV": -2.82, "lower_mark_eV": -5.7, "upper_mark_eV": -0.6}, "Pt 5d": {"electrons_per_atom": 8.9, "centre_eV": -3.78, "lower_mark_eV": -6.0, "upper_mark_eV": -1.0}}, "states_at_the_fermi_level_per_eV_per_atom": 1.15, "mean_states_per_eV_per_atom_in_ranges_from_the_fermi_level": {"−1.5 to 0 eV": 1.21, "−0.3 to 0 eV": 1.15, "0 to 0.3 eV": 1.18, "0 to 1.5 eV": 0.72}, "shares_at_the_fermi_level_percent": {"Pt 5d": 42, "Rh 4d": 39, "Cr 3d": 14, "the rest": 6}, "states_at_the_fermi_level_per_eV_per_atom_of_its_element": {"Cr 3d": 0.99, "Rh 4d": 1.34, "Pt 5d": 0.96}}, "structure": {"origin_choice": 2, "cell": {"a": 5.444, "b": 7.751, "c": 16.446}, "sites": [["Cr", "8a", 0.125, 0.125, 0.125], ["Rh", "16g", 0.125, 0.125, 0.4598], ["Pt", "8b", 0.125, 0.125, 0.625], ["Pt", "16g", 0.125, 0.125, 0.2936]], "relaxed_in": "r²SCAN", "starting_structure": "a calculated one from the Alexandria database"}, "ground_state": {"method": "r²SCAN", "program": "our DFT code", "energy_above_hull_meV_per_atom": 34, "magnetic_order": "antiferromagnetic"}, "notes_on_the_results": {"notes": ["Within 1.5 eV of the Fermi level the density of states, per eV and atom and averaged over about 0.1 eV, is highest (1.36) at −1.20 eV. Within 1.5 eV of the Fermi level it is lowest (0.38) at +1.25 eV.", "The remaining notes are on the crystal's structure and ground state.", "In its magnetic order, a distortion shifts atoms by up to 0.02 Å, which is averaged out in the structure that is given."]}, "run_times": {"this_property": ["Our DFT code, r²SCAN single point with density of states (24 atoms, 175 k-points, 936-point k-mesh for the density of states, spin-polarised): 3.8 min on 16 vCPUs (AMD EPYC)."]}}